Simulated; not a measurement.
{"formula": "TiPd2Zn", "space_group": "Fm-3m", "property": "optical response and colour of a metal", "method": {"name": "r²SCAN", "program": "dft", "known_error": "In our tests on 21 metals, its reflectance near 633 nm missed the measured one by 4 percentage points in the median, but by 19 to 28 in copper, TiN and AuAl₂, and in an earlier test by 38 in VN."}, "notes": ["The spectrum is that of independent particles, without local fields or spin–orbit coupling. The free electrons' damping isn't calculated, but taken as 0.1 eV. The transitions between bands are smeared by 0.1 eV, and their lifetimes, which would smooth peaks and dips, are left out.", "A reflectance is a flat surface's at normal incidence, and the colour is that of its mirror reflection in daylight. They and ε are means over polarisations. The film is free-standing and has that mean ε, and the sunlight is AM1.5G. The sphere is far smaller than the wavelength, and a value for a range is a mean over photon energy. The dip is the lowest clear local minimum from 390 to 750 nm, and its place is only rough.", "The lowest plasmon is taken as the first energy at which ε₁ rises through zero with an ε₂ under 2, or under 5 if that zero is sharp. The strongest peak of energy loss can lie far higher. Over 8 eV ε₁ often grazes zero, so the plasmon can be many eV wide, and another zero could have counted. Its energy hasn't been tested against measurement."], "caution": "The crystal's structure or ground state is in some doubt; see the notes after the results.", "structure": {"cell": {"a": 6.174}, "sites": [["Ti", "4a", 0, 0, 0], ["Pd", "8c", 0.25, 0.25, 0.25], ["Zn", "4b", 0.5, 0.5, 0.5]], "relaxed_in": "r²SCAN", "starting_structure": "a calculated one from the Open Quantum Materials Database"}, "values": {"unscreened_plasma_energy_of_free_electrons_eV": 4.49, "lowest_plasmon_eV": 12.06, "interband_onset_eV": null, "reflectance_percent": {"450 nm": 40, "550 nm": 48, "633 nm": 53, "650 nm": 52}, "permittivity_at_633_nm": {"ε1": -0.29, "ε2": 19}, "dip_in_reflectance": {"wavelength_nm": 450, "reflectance_percent": 40}, "interband_ε2": {"0.5 eV": 77, "0.75 eV": 58, "1 eV": 18, "1.25 eV": 20, "1.5 eV": 17, "2 eV": 18, "3 eV": 13, "5 eV": 7.4}, "plasmonic_quality_−ε1/ε2_at_633_nm": 0.02, "colour_CIELAB": {"L*": 76, "a*": -2, "b*": 9, "C*": 9}, "sunlight_absorbed_by_an_opaque_piece_percent": 43, "daylight_through_a_10_nm_film_percent": 28, "absorption_of_a_small_sphere_in_water_um2_per_um3": {"400 to 700 nm": 16, "700 to 1350 nm": 7.0}, "mean_interband_ε2_from_800_to_2500_nm": 34}, "ground_state": {"method": "r²SCAN", "program": "dft", "energy_above_hull_meV_per_atom": 35, "magnetic_order": "none"}, "notes_on_the_results": {"notes": ["The mean ε₁ first rises through zero at 1.63 eV, but with an ε₂ of 17 that is too damped to count as a plasmon. The lowest zero that is sharp, or has little loss, is the plasmon at 12.06 eV.", "Up to 8 eV, the mean ε₂ of the transitions between bands has local peaks of 19 at 3.7 eV and 6.1 at 6.5 eV. It is already over 1 at 0.3 eV, the lowest energy that is looked at, so no onset is given. A clear window, in which it stays under 1 just above the plasmon, is looked for only where the plasmon lies under 5 eV.", "Between 0.5 and 5 eV, a small sphere of it in water absorbs with its most prominent peak at 2.60 eV, where its cross-section for each volume is 22 μm² per μm³ and ε is 0.53 + 11i. By 5 eV that cross-section has risen further, to 69. The sphere's plasmon needs ε₁ near −3.5 and a small ε₂.", "The remaining notes are on the crystal's structure and ground state.", "The crystal lies 35 meV per atom above another structure of this formula, one from Alexandria in space group I4/mmm."]}, "run_times": {"this_property": ["r²SCAN single point with independent-particle optics (4 atoms, 1,024 k-points, 66 bands, k·p interpolation between the k-points): 16 s on 4 vCPUs (AMD EPYC)."]}}